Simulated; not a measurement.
{"formula": "TlSmS2", "space_group": "R-3m", "property": "Seebeck coefficient against doping and temperature", "of": {"carriers": "holes"}, "method": {"name": "Boltzmann equation at a constant relaxation time, on HSE06's bands without spin–orbit coupling, as our own script fitted them to its levels and r²SCAN's", "program": "Our DFT code and BoltzTraP2 26.3.1", "known_error": "In our only tests with gaps over 1 eV in r²SCAN, on three oxides and TiCoSb, whose gaps reach 2.2 eV, it fell short of all 14 measured coefficients, typically by a third. Those tests were with spin–orbit coupling."}, "notes": ["BoltzTraP2 interpolated the bands from 428 k-points that symmetry leaves distinct, and misses further points near the edges by about 1 meV.", "Each mass is that of one parabolic band with as many holes and the same conductivity or Seebeck coefficient.", "The values without an axis are for grains of all orientations side by side.", "While one sign of carrier conducts, the coefficient depends on how the relaxation time changes with energy, and not on its length. The second set of values has scattering in proportion to the density of states, which in doped crystals missed measurements by more, nearly always falling short, and sometimes had the wrong sign.", "The highest power factor is sought among the dopings of 10¹⁷ to 10²¹ per cm³ that give the coefficient the carriers' own sign, and leave the Fermi level within 0.5 eV of the gap.", "Doping only moves the Fermi level in the static crystal's bands, which is crude at 10²¹ per cm³. Phonon drag and polarons are left out, and whether the crystal can be so doped or so heated isn't calculated.", "The remaining notes are on the crystal's structure and ground state.", "Sm is calculated as trivalent, with its 4f electrons held in the core, so their moment and levels are left out. Its PAW file is pslibrary's, regenerated with an added f projector that was set by agreement with VASP.", "Sm's empty 4f level may really lie below the conduction band, and narrow the gap.", "The gap in r²SCAN+rVV10 is typically 20 to 30% too narrow, by our tests.", "The ground state's values with spin–orbit coupling are our DFT code's without it, plus the changes that VASP finds in r²SCAN, since our DFT code can't add it with our PAW files that hold 4f electrons in the core."], "caution": "Some of these results are doubtful; see the notes after them.", "structure": {"cell": {"a": 4.081, "c": 22.326}, "sites": [["Tl", "3a", 0, 0, 0], ["Sm", "3b", 0, 0, 0.5], ["S", "6c", 0, 0, 0.2349]], "relaxed_in": "r²SCAN+rVV10", "starting_structure": "a calculated one from the Materials Project"}, "values": {"net_doping_per_cm3": [1e+18, 1e+19, 1e+20, 1e+21], "seebeck_coefficient_microvolt_per_K": {"300 K": [358, 173, 51, null], "600 K": [450, 257, 99, null], "900 K": [508, 313, 140, null]}, "seebeck_coefficient_with_scattering_by_density_of_states_microvolt_per_K": {"300 K": [306, 129, 25, null], "600 K": [395, 204, 55, null], "900 K": [447, 253, 84, null]}, "seebeck_coefficient_by_axis_microvolt_per_K": {"a": {"300 K": [359, 174, 53, null], "600 K": [454, 260, 103, null], "900 K": [513, 318, 146, null]}, "c": {"300 K": [356, 171, 50, null], "600 K": [448, 254, 95, null], "900 K": [503, 308, 134, null]}}, "conductivity_over_relaxation_time_1e18_per_ohm_m_s": {"300 K": [0.086, 0.84, 7.3, null], "600 K": [0.08, 0.79, 7.0, null], "900 K": [0.074, 0.74, 6.7, null]}, "conductivity_over_relaxation_time_by_axis_1e18_per_ohm_m_s": {"a": {"300 K": [0.057, 0.57, 5.1, null], "600 K": [0.054, 0.54, 5.0, null], "900 K": [0.052, 0.51, 4.8, null]}, "c": {"300 K": [0.14, 1.4, 12, null], "600 K": [0.13, 1.3, 11, null], "900 K": [0.12, 1.2, 11, null]}}, "fermi_level_below_the_valence_band_top_eV": {"300 K": [-0.04, 0.03, 0.2, null], "600 K": [-0.14, -0.01, 0.19, null], "900 K": [-0.26, -0.08, 0.16, null]}, "conductivity_mass_in_electron_masses": {"300 K": [0.33, 0.34, 0.39, null], "600 K": [0.35, 0.36, 0.4, null], "900 K": [0.38, 0.38, 0.42, null]}, "seebeck_mass_in_electron_masses": {"300 K": [0.35, 0.35, 0.37, null], "600 K": [0.36, 0.36, 0.38, null], "900 K": [0.37, 0.38, 0.4, null]}, "highest_power_factor_over_relaxation_time_1e10_W_per_m_K2_s": {"300 K": 2.6, "600 K": 7.2, "900 K": 13}, "doping_at_that_power_factor_per_cm3": {"300 K": 2e+19, "600 K": 5e+19, "900 K": 1e+20}, "seebeck_coefficient_at_that_power_factor_microvolt_per_K": {"300 K": 136, "600 K": 134, "900 K": 124}, "gap_of_these_bands_eV": 2.19}, "ground_state": {"method": "r²SCAN+rVV10", "program": "our DFT code", "energy_above_hull_meV_per_atom": 0, "magnetic_order_without_4f_moments": "none"}, "notes_on_the_results": {"notes": ["The bands are r²SCAN's, corrected by a fit to HSE06's own levels at 56 k-points. Near the edges the fit misses a point that is left out of it by about 2 meV, on average.", "The bands have a gap of 2.19 eV, against a gap of 1.81 eV in r²SCAN. The 4f electrons of Sm are held in the core. That leaves out their moments, which would scatter the carriers, and their levels, which may lie in the gap and trap them.", "Within 0.3 eV of their top, the valence bands have maxima at the zone-boundary point k = (0, 0, 1.5) (one valley). Here k is in the reciprocal axes of the conventional cell. Valleys with a barrier of under 15 meV between them count as one.", "These bands leave out spin–orbit coupling, which our DFT code can't give with the PAW files that we made to hold 4f in the core. It would change the coefficient wherever it splits or moves a band's edge. In VASP's r²SCAN, the bands have a gap of 1.81 eV with it, and a gap of 1.83 eV without.", "A null Seebeck coefficient at one doping is where the Fermi level would lie over 0.5 eV beyond the gap, which wasn't calculated."]}, "run_times": {"this_property": ["Our DFT code, r²SCAN single point, 2 runs (4 atoms): 6 s (100 k-points) and 8 s (392 k-points) on 4 vCPUs (AMD EPYC).", "Our DFT code, r²SCAN single point with band energies, 8 runs (4 atoms, 100 k-points): from 4 s (bands at 8 k-points) to 14 s (bands at 257 k-points) on 4 vCPUs (AMD EPYC), summing to 55 s.", "Gaussian-process model of a hybrid's correction to the bands, 3 runs: 1 to 2 s each on 4 vCPUs (AMD EPYC), summing to 5 s.", "Our DFT code, HSE06 single point with band energies, 2 runs (4 atoms, 49 k-points, light settings): 69 s (bands at 20 k-points) and 83 s (bands at 28 k-points) on 16 vCPUs (AMD EPYC).", "BoltzTraP2, band interpolation and Boltzmann transport (4 atoms, 4 bands, 428 irreducible k-points): 7 s on 4 vCPUs (AMD EPYC).", "BoltzTraP2, band interpolation and search for valleys (4 atoms, 4 bands, 428 irreducible k-points): 5 s on 4 vCPUs (AMD EPYC).", "Together these used 46 vCPU-minutes."]}}